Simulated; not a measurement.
{"formula": "Ti4MoTe4", "space_group": "I4/m", "property": "orbital make-up of the electronic states", "method": {"name": "r²SCAN, with Löwdin's projections of the states", "program": "our DFT code", "known_error": "In our tests on 61 crystals, our DFT code and VASP agreed within 0.05 eV on a centre and 1 point on a share nine times in ten, but another choice of orbitals often changes a share by 10 to 60% of itself, and typically moves a centre by 0.1 eV, or by 0.3 for an early metal's d and 0.7 for a metal's p."}, "notes": ["Our DFT code projects the states on free atoms' orbitals, made orthogonal by Löwdin's method, and our own script averages over energy, so counts and shares are approximate.", "A shell's centre is the mean energy of the middle 80% of its filled states, over all its element's atoms, and its marks are the means around their 10% and 90% points. Its count includes its share of the bonds, so a formally empty shell has one too.", "Energies are from the Fermi level, and states are counted down to −17 eV. A shell may have gaps between its marks, so its centre is a mean and needn't be a level. Weight in a distant band can pull a mark far out, and the centre too.", "Densities of states are of both spins, and are converged to about 5%, except beside narrow peaks and in dips. Those at the Fermi level are averaged over about 0.1 eV, so beside a steep edge they take in its tail.", "The rest of the states lies in shells that aren't named, such as most elements' outer s, or in no orbital, as between the atoms. Most metals' empty p shells aren't projected on, so their neighbours' counts and shares take in part of that weight.", "These states are calculated without spin–orbit coupling, which would split Te 5p."], "caution": "The crystal's structure or ground state is in some doubt; see the notes after the results.", "values": {"filled_shells": {"Ti 3d": {"electrons_per_atom": 2.9, "centre_eV": -2.08, "lower_mark_eV": -5.0, "upper_mark_eV": -0.7}, "Mo 4d": {"electrons_per_atom": 5.5, "centre_eV": -2.5, "lower_mark_eV": -5.0, "upper_mark_eV": -1.1}, "Te 5s": {"electrons_per_atom": 1.8, "centre_eV": -12.37, "lower_mark_eV": -13.0, "upper_mark_eV": -9.8}, "Te 5p": {"electrons_per_atom": 4.5, "centre_eV": -4.05, "lower_mark_eV": -5.8, "upper_mark_eV": -2.1}}, "states_at_the_fermi_level_per_eV_per_atom": 0.23, "mean_states_per_eV_per_atom_in_ranges_from_the_fermi_level": {"−1.5 to 0 eV": 0.64, "−0.3 to 0 eV": 0.22, "0 to 0.3 eV": 0.44, "0 to 1.5 eV": 1.06}, "shares_at_the_fermi_level_percent": {"Ti 3d": 80, "Te 5p": 11, "Mo 4d": 4, "the rest": 5}, "states_at_the_fermi_level_per_eV_per_atom_of_its_element": {"Ti 3d": 0.41, "Mo 4d": 0.084, "Te 5s": 0.001, "Te 5p": 0.054}}, "structure": {"cell": {"a": 10.106, "c": 4.054}, "sites": [["Ti", "8h", 0.3311, 0.4018, 0], ["Mo", "2a", 0, 0, 0], ["Te", "8h", 0.0697, 0.2748, 0]], "relaxed_in": "r²SCAN", "starting_structure": "a calculated one, made by putting other elements into a structure from the Materials Project or the Crystallography Open Database and relaxing it with the learned potential PET-OMat"}, "ground_state": {"method": "r²SCAN", "program": "our DFT code", "energy_above_hull_meV_per_atom": 0, "magnetic_order": "antiferromagnetic"}, "notes_on_the_results": {"notes": ["Within 1.5 eV of the Fermi level the density of states, per eV and atom and averaged over about 0.1 eV, is highest (1.65) at +1.10 eV. Within 1.5 eV of the Fermi level it is lowest (0.10) at −0.55 eV.", "The remaining notes are on the crystal's structure and ground state.", "Only some starts reach its moments, and DFT often gives such a metal moments that the real one lacks, so this one's may not be real."]}, "run_times": {"this_property": ["Our DFT code, r²SCAN single point with density of states (18 atoms, 5×5×5 k-mesh, 9×9×9 k-mesh for the density of states, spin-polarised): 3.4 min on 16 vCPUs (AMD EPYC)."]}}